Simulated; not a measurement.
{"formula": "ZnIn2SeS3", "space_group": "P1", "property": "quasiparticle band gap", "method": {"name": "G₀W₀ from r²SCAN, without phonons or spin–orbit coupling, but for the values that name the coupling", "program": "dft", "known_error": "In our tests on 16 semiconductors with heavy atoms, none an oxide, G₀W₀ from r²SCAN missed the measured band gap by 0.2 eV on average without spin–orbit coupling, and by 0.13 with it."}, "notes": ["For the gap with spin–orbit coupling, each band edge is moved as the coupling moves it in r²SCAN.", "The DFT code gives the quasiparticle levels, and our own scripts extrapolate them in plane waves and k-points and interpolate them onto a denser mesh of k-points."], "values": {"band_gap_eV": 2.71, "gap_type": "direct", "valence_top_at": "Γ", "conduction_bottom_at": "Γ", "least_direct_gap_eV": 2.71, "numerical_error_eV": 0.06, "quasiparticle_weight_at_valence_top": 0.77, "quasiparticle_weight_at_conduction_bottom": 0.8, "gap_between_the_same_states_in_r²SCAN_eV": 1.85, "gap_between_the_same_states_with_bare_exchange_eV": 8.1, "band_gap_with_spin_orbit_eV": 2.68, "least_direct_gap_with_spin_orbit_eV": 2.68}, "structure": {"cell": {"a": 5.517, "b": 5.527, "c": 6.79, "alpha": 113.39, "beta": 113.33, "gamma": 90.5}, "sites": [["Zn", "1a", 0, 0, 0], ["In", "1a", 0.5049, 0.492, 0.9967], ["In", "1a", 0.7464, 0.2371, 0.4915], ["Se", "1a", 0.1351, 0.6498, 0.7246], ["S", "1a", 0.3532, 0.3751, 0.2514], ["S", "1a", 0.6205, 0.0905, 0.744], ["S", "1a", 0.9047, 0.8644, 0.2512]], "relaxed_in": "r²SCAN+rVV10", "starting_structure": "a calculated one from the Open Quantum Materials Database"}, "ground_state": {"method": "r²SCAN+rVV10", "program": "dft", "energy_above_hull_meV_per_atom": 25, "band_gap_eV": 1.81, "magnetic_order": "none"}, "notes_on_the_results": {"notes": ["G₀W₀ starts from r²SCAN without rVV10, whose gap on this structure is 1.85 eV.", "On 36 k-points, with the screening and the empty bands cut off at 100 eV, G₀W₀'s gap is an unconverged 2.60 eV. Extrapolating the mesh, from 16 and 36 points, changes that by +0.04 eV. Extrapolating the basis, by runs with harder PAW files and cutoffs of up to 260 eV on a coarser mesh, and by a remainder that is fitted to higher cutoffs in small cells, changes it by +0.06 eV. The numerical error is about ±0.06 eV, mostly from the basis."]}, "run_times": {"this_property": ["G₀W₀@r²SCAN quasiparticle energies with their ground state, 5 runs (7 atoms): from 6 s (4 k-points, 424 bands, 100 eV screening cutoff) to 33 s (4 k-points, 1,677 bands, 260 eV screening cutoff) on 4 vCPUs (AMD EPYC), summing to 79 s.", "G₀W₀@r²SCAN quasiparticle energies with their ground state (7 atoms, 36 k-points, 424 bands, 100 eV screening cutoff): 22 s on 16 vCPUs (AMD EPYC).", "r²SCAN+rVV10 single point with band energies, 2 runs (7 atoms, 4×4×4 k-mesh): 7 s (bands at 20 k-points) and 16 s (bands at 1 k-point) on 4 vCPUs.", "r²SCAN single point (7 atoms, 4×4×4 k-mesh): 14 s on 4 vCPUs (AMD EPYC).", "r²SCAN single point (7 atoms, 294 k-points): 11 s on 16 vCPUs (AMD EPYC).", "r²SCAN single point with band energies (7 atoms, 4×4×4 k-mesh, bands at 202 k-points): 12 s on 16 vCPUs (AMD EPYC).", "r²SCAN single point with band energies (7 atoms, 4×4×4 k-mesh, bands at 7 k-points): 14 s on 4 vCPUs (AMD EPYC).", "r²SCAN+SOC single point with band energies (7 atoms, 4×4×4 k-mesh, with a search for the band edges over many further k-points): 12 s on 16 vCPUs (AMD EPYC).", "r²SCAN single point with band energies (7 atoms, 4×4×4 k-mesh, bands at 1 k-point): 14 s on 4 vCPUs (Intel Xeon).", "Together these used 25 vCPU-minutes."]}}